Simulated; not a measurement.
{"formula": "CoTa2S5", "space_group": "Cmcm", "property": "relaxed structure and formation energy", "method": {"name": "r²SCAN+rVV10", "program": "dft", "known_error": "On layered crystals in our tests, it missed measured formation enthalpies by 0.08 eV per atom and volumes by 1.9% on average. Its competing phases and elements may have used any of our builds. Put on one zero, their energies agreed within 0.13 meV per atom in nine of ten, but about one magnetic run in fifty ended in another state."}, "notes": ["The values with spin–orbit coupling rest on a further run, with no atom moved and the spins started along c. All the others leave it out.", "The hull is built from a list of measured and predicted phases of these elements, in the same method. Most of those were relaxed by a learned potential and then loosely by DFT, which in a few left the potential's cell as it was.", "In our tests the cohesive energies of 22 transition metals missed by 0.4 eV per atom on average, and a compound carries its elements' errors in proportion.", "A label such as S1 counts that element's sites, in the structure's order.", "Our list of phases has no other structure of this formula, so none was compared.", "r²SCAN+rVV10 can give a metal moments that are too large, or that the real one lacks, and can choose the wrong order."], "caution": "Some of these results are doubtful; see the notes after them.", "values": {"formation_energy_eV_per_atom": -1.03, "energy_above_hull_meV_per_atom": 38, "cohesive_energy_eV_per_atom": 5.66, "band_gap_eV": 0.0, "states_at_fermi_level_per_eV_per_atom": 0.13, "unenhanced_sommerfeld_coefficient_mJ_per_K2_per_mol_of_atoms": 0.31, "density_g_per_cm3": 6.15, "volume_Å3_per_atom": 19.62, "magnetic_order": "antiferromagnetic", "kind_of_order_is_decided_in_this_method": true, "net_moment_μB_per_formula_unit": 0.0, "formation_energy_with_spin_orbit_eV_per_atom": -1.027, "band_gap_with_spin_orbit_eV": 0.0, "states_at_fermi_level_with_spin_orbit_per_eV_per_atom": 0.14, "dimensions_of_bonding": 2, "is_polar": false, "nearest_neighbours_Å": {"Co–S": 2.22, "Ta–S": 2.43}, "neighbours": {"Co": "4 S (2 at 2.22 and 2 at 2.26 Å) and 4 Ta at 2.75 Å [CoS₄ tetrahedron, angles 96 to 115°]", "Ta": "6 S at 2.43 to 2.54 Å and 2 Co at 2.75 Å [TaS₆ octahedron, angles 84 to 101°]", "S1": "2 Co at 2.26 Å and 2 Ta at 2.46 Å", "S2": "1 Co at 2.22 Å and 2 Ta at 2.43 Å", "S3": "3 Ta (2 at 2.48 and 1 at 2.54 Å)"}, "shortest_distances_of_other_pairs_Å": {"Co–Co": 3.36, "Ta–Ta": 3.36}, "lowest_mixture_of_other_formulas": [{"formula": "CoTa4S8", "space_group": "P6_3/mmc", "share_of_atoms": 0.812, "formation_energy_eV_per_atom": -1.199, "structure_is_by_analogy": true}, {"formula": "CoS2", "space_group": "Pa-3", "share_of_atoms": 0.188, "formation_energy_eV_per_atom": -0.504, "structure_is_from": "the Materials Project"}], "energy_above_that_mixture_meV_per_atom": 38}, "structure": {"cell": {"a": 3.359, "b": 12.354, "c": 15.127}, "sites": [["Co", "4c", 0, 0.1943, 0.25], ["Ta", "8f", 0, 0.2797, 0.6078], ["S", "4c", 0, 0.8171, 0.25], ["S", "8f", 0, 0.0825, 0.1354], ["S", "8f", 0, 0.3505, 0.05]], "relaxed_in": "r²SCAN+rVV10", "before_relaxation": {"source": "a guess, made by putting other elements into another crystal's structure, and relaxing or resizing it with learned potentials", "space_group": "Cmcm", "cell": {"a": 3.377, "b": 12.824, "c": 15.277}, "sites": [["Co", "4c", 0, 0.2008, 0.25], ["Ta", "8f", 0, 0.2741, 0.6079], ["S", "4c", 0, 0.8154, 0.25], ["S", "8f", 0, 0.0942, 0.1379], ["S", "8f", 0, 0.3491, 0.0471]]}}, "notes_on_the_results": {"notes": ["DFT reaches this structure both by itself and after a learned potential has taken the relaxation's first steps. No distortion of lower symmetry was looked for, except any that an order of spins or orbitals brings, so the crystal may be unstable against one.", "The states at the Fermi level are averaged over about 0.1 eV. Its bands overlap so little that this average may be what gives it most of them, so they and the Sommerfeld coefficient are only rough.", "Through its 4 S, Co shares edges with 4 Ta, and corners with 2 Co (Co–S–Co 96°). Through its 6 S, Ta shares edges with 2 Co and 4 Ta, and a corner with 1 Ta (Ta–S–Ta 122°).", "The strongest bonds, judged by their lengths, form layers, and the shortest contact between those is S–S at 3.56 Å.", "The formation energy is relative to ferromagnetic fcc Co (lower in r²SCAN+rVV10 than its usual form), bcc Ta and orthorhombic S₈.", "It has no gap, as the valence and conduction bands overlap, by at least 0.05 eV.", "With spin–orbit coupling it has no gap, as the valence and conduction bands overlap by at least 0.08 eV. Without it there is none, as they overlap by at least 0.05 eV. The two overlaps come from different k-points, so a change in them needn't all be the coupling's.", "Its bands, in r²SCAN+rVV10, touch or overlap only slightly, and that functional can close a real gap."]}, "run_times": {"relaxation_and_ground_state": ["The learned potential PET-OMat, first guess at the structure, which DFT may not use (16 atoms): 11 s on 4 vCPUs (AMD EPYC).", "r²SCAN+rVV10 single point, 2 runs (16 atoms, 40 k-points, spin-polarised): 23 to 26 s each on 4 vCPUs (AMD EPYC).", "r²SCAN+rVV10 single point, 16 runs (light settings): from 8 s (16 atoms, 160 k-points) to 2.6 min (64 atoms, 40 k-points, spin-polarised) on 16 vCPUs (AMD EPYC), summing to 10 min.", "r²SCAN+rVV10 relaxation, 8 runs: from 16 s (16 atoms, 54 k-points, spin-polarised, 5 steps) to 77 s (32 atoms, 30 k-points, spin-polarised, 8 steps) on 16 vCPUs (AMD EPYC), summing to 5.0 min.", "r²SCAN+rVV10 single point with band energies, 3 runs (16 atoms, 300 k-points, spin-polarised): from 35 s (bands at 10 k-points) to 82 s (bands at 188 k-points) on 16 vCPUs (AMD EPYC), summing to 2.6 min.", "r²SCAN+rVV10 single point with density of states (16 atoms, 54 k-points, 432-point k-mesh for the density of states, spin-polarised): 41 s on 16 vCPUs (AMD EPYC).", "r²SCAN+rVV10+SOC single point with density of states (16 atoms, 54 k-points, 432-point k-mesh for the density of states): 57 s on 16 vCPUs (AMD EPYC).", "r²SCAN+rVV10+SOC single point with band energies (16 atoms, 54 k-points, bands at 11 k-points): 37 s on 16 vCPUs (AMD EPYC).", "Together these used 5.4 vCPU-hours."]}}